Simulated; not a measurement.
{"material": "amorphous Al₂SiO₅", "defect": "La in place of Al", "method": "These results are calculated by density functional theory, in the hybrid HSE06 unless a key names another functional. The film is modelled by 6 periodic cells, with no surface, which were chosen from 8 for a low energy, a wide gap and few dangling bonds. First the learned potential PET-MAD-S 1.6 quenched them from the melt at about 70 K/ps, with springs to keep hot anions from pairing. r²SCAN then aged each by keeping whichever of over 100 local disturbances lowered it, and r²SCAN+rVV10 relaxed it to zero stress. Plain r²SCAN then relaxed its atoms once more. Each site is a random Al atom of a cell. The film only relaxes about the defect, and isn't melted or annealed with it, so an impurity that was there during growth may be bonded otherwise. Our plane-wave PAW DFT code relaxed each charge at fixed volume and spin, first in r²SCAN (500 eV) from distorted starts and from the neighbouring charges' structures, and then in HSE06 (450 eV) from the best of those, at the k-point (¼, ¼, ¼), with Γ too for the band edges. Spin–orbit coupling and zero-point motion are left out. Charged cells have Kumagai and Oba's correction, and vertical levels that of Gake et al., both in our own code, with the film's dielectric constants from perturbation theory in r²SCAN, at Γ in one to three of its cells.", "known_error": "In our tests, mostly on vacancies, H and main-group guests in oxides and nitrides, a site's thermodynamic level in HSE06 moved by 0.05 eV in VASP at the same structures (root mean square), by 0.2 in a cell four times as large, and by 0.2 with 60% more starts, which moved a mean of six sites by 0.1. Most hardly moved, and a few by 1 eV or more. Those starts moved HSE06's vertical levels by 0.4 eV, and formation energies in both HSE06 and r²SCAN by 0.2, apart from two sites in Si₃N₄. Where we compared them, HSE06's gaps of such cells lay from about 1.5 eV under measured ones (SiO₂ and AlN) to about 1 over (Nb₂O₅), so whether a level near an edge is in a real film's gap isn't settled.", "check_against_measurements": "In HSE06, eleven vertical levels in amorphous oxides were 0.9 eV from measured absorption, photoemission and detrapping energies (root mean square), which misses our bar of 0.6, though an absorption also has the attraction that these leave out. The error in a change was 1.2 eV, against 2.1 for predicting none. HSE06's thermodynamic levels in two silicate glasses failed against redox potentials in melts: under 80% of pairs were in order, and changes were worse than predicting none. A melt compensates each charge and these cells don't, and the errors follow the defect's charge, by about 1 eV for each unit.", "warnings": ["Some of these results are doubtful; see the notes after them."], "definitions": "A level is the Fermi level at which two relaxed charges are equal in energy, whatever barrier lies between them. A vertical level keeps the atoms of its first charge, and has no attraction between electron and hole. Each method's edges are its own highest filled and lowest empty levels of the same cell with nothing added. They can be tail states, and they and the film's own traps can lie on the miscoordinated atoms that a fast quench leaves. U is the level at which a charge gains an electron less that at which it loses one. It is given only at sites where every carrier is on or beside the defect, and the spin on the La changes in both steps with no bond between anions made or broken, so its mean needn't be the difference of the mean levels. A carrier counts as spread if under about half of it lies in a sphere of 15 atoms' volume. So small a cell can't hold a shallow, hydrogen-like state. A state with no unpaired electron is spin-restricted. Each method has its own state of each charge, which is the lowest that it found, except that one with a spread carrier has to be 0.7 eV lower to count, and one with a carrier trapped elsewhere 0.5 eV. Charges that weren't tried can be lower, as the film itself can trap further carriers. A bond is any contact within 0.45 Å of the covalent radii's sum that no third atom bridges at over 80°. Formation energies have the Fermi level at the method's own valence edge, and exchange atoms with double hcp La and fcc Al. They leave out what the glass itself gained, where undoing the defect shows a gain. If the La held all the change, its formal valence would be the charge plus 3. An atom's spin or share is that in its Voronoi cell.", "charges_tried": ["+1", "0", "−1"], "site": "2 of 6", "place_angstrom": [7.45, 3.25, 11.13], "bonds_of_the_Al_that_was_there_in_r2scan": "O at 1.73, O at 1.75, O at 1.79, O at 1.79 Å", "the_host_cells_atoms_by_number_of_bonds_in_r2scan": {"Al": {"4": 16, "5": 11, "6": 1}, "O": {"2": 30, "3": 38, "4": 2}, "Si": {"4": 13, "5": 1}}, "structure_before_relaxing_made_from_the_r2scan_host": {"lattice_angstrom": [[11.079, -0.088, 0.298], [-0.092, 10.997, 0.283], [0.301, 0.283, 11.0]], "positions_angstrom": {"Al1": [8.32, 9.48, 2.45], "Al2": [10.05, 2.22, 4.57], "Al3": [3.9, 4.94, 5.6], "Al4": [10.62, 6.99, 7.63], "Al5": [1.14, 9.15, 8.44], "Al6": [11.02, 3.93, 8.86], "Al7": [6.73, 7.76, 1.26], "Al8": [3.5, 9.99, 9.4], "Al9": [9.58, 10.1, 8.43], "Al10": [2.56, 9.08, 6.22], "Al11": [9.04, 7.84, 9.87], "Al12": [9.25, 2.22, 7.67], "Al13": [9.83, 6.77, 1.88], "Al14": [8.51, 3.86, 2.86], "Al15": [9.54, 1.32, 1.43], "Al16": [9.08, 5.54, 4.96], "Al17": [2.67, 10.23, 3.21], "Al18": [0.98, 4.23, 3.86], "Al19": [1.66, 1.98, 1.41], "Al20": [7.14, 1.62, 5.82], "Al21": [6.53, 9.28, 9.59], "Al22": [8.64, 0.31, 10.36], "Al23": [6.57, 4.61, 5.22], "Al24": [4.54, 7.04, 9.1], "Al25": [0.09, 7.11, 4.33], "Al26": [6.05, 2.32, 2.96], "Al27": [8.04, 5.15, 8.1], "O28": [1.95, 9.27, 10.18], "O29": [0.46, 5.68, 8.0], "O30": [9.19, 2.15, 3.0], "O31": [6.58, 2.79, 4.61], "O32": [3.12, 4.11, 4.31], "O33": [7.68, 5.02, 3.88], "O34": [10.85, 0.31, 4.79], "O35": [7.87, 5.13, 6.3], "O36": [8.77, 2.04, 11.02], "O37": [8.8, 9.84, 4.04], "O38": [9.01, 0.75, 8.56], "O39": [4.33, 9.93, 3.52], "O40": [2.69, 5.3, 6.7], "O41": [7.09, 3.27, 1.89], "O42": [9.29, 3.86, 8.23], "O43": [2.78, 7.23, 0.8], "O44": [4.39, 2.6, 2.6], "O45": [6.68, 2.18, 7.42], "O46": [2.12, 1.47, 8.75], "O47": [9.19, 9.67, 6.52], "O48": [2.08, 0.93, 2.95], "O49": [10.76, 4.17, 10.54], "O50": [5.41, 6.93, 7.6], "O51": [6.47, 0.67, 2.85], "O52": [2.1, 10.29, 4.94], "O53": [2.97, 2.56, 10.99], "O54": [4.42, 0.45, 9.49], "O55": [5.19, 3.97, 6.36], "O56": [4.92, 6.14, 10.51], "O57": [1.19, 8.13, 6.9], "O58": [0.13, 1.49, 0.96], "O59": [1.9, 1.23, 6.1], "O60": [2.02, 9.55, 1.78], "O61": [4.74, 0.02, 0.97], "O62": [0.26, 10.78, 8.01], "O63": [2.81, 6.72, 8.91], "O64": [0.75, 2.51, 4.41], "O65": [9.88, 6.75, 10.98], "O66": [11.14, 8.75, 4.73], "O67": [10.19, 6.49, 6.04], "O68": [4.82, 8.81, 9.49], "O69": [8.16, 4.76, 10.61], "O70": [8.91, 10.67, 1.36], "O71": [9.78, 6.63, 3.64], "O72": [10.52, 8.4, 8.78], "O73": [4.28, 3.05, 8.61], "O74": [5.27, 7.12, 1.75], "O75": [6.09, 2.35, 10.58], "O76": [10.08, 4.07, 4.4], "O77": [3.99, 8.23, 5.79], "O78": [9.46, 4.86, 1.74], "O79": [6.57, 9.38, 2.09], "O80": [3.86, 5.07, 1.9], "O81": [1.8, 3.55, 2.3], "O82": [0.22, 7.73, 1.23], "O83": [6.73, 8.28, 5.76], "O84": [7.4, 9.39, 8.09], "O85": [1.94, 4.03, 8.9], "O86": [8.38, 7.82, 1.85], "O87": [5.28, 6.05, 5.12], "O88": [7.28, 7.98, 10.51], "O89": [6.83, 10.92, 5.97], "O90": [6.76, 10.86, 10.44], "O91": [8.91, 6.65, 8.48], "O92": [9.09, 9.67, 10.1], "O93": [6.51, 4.49, 8.61], "O94": [1.26, 5.91, 4.01], "O95": [2.74, 9.84, 7.84], "O96": [8.93, 1.95, 5.95], "O97": [11.11, 2.34, 7.89], "Si98": [5.34, 7.43, 6.08], "Si99": [1.15, 1.21, 7.51], "Si100": [1.43, 0.9, 4.54], "Si101": [9.64, 5.13, 11.1], "Si102": [5.55, 0.85, 10.54], "Si103": [7.43, 9.55, 6.48], "Si104": [10.03, 9.82, 5.03], "Si105": [1.62, 8.35, 0.8], "Si106": [2.1, 5.53, 8.14], "Si107": [5.66, 3.39, 7.85], "Si108": [2.92, 2.74, 9.41], "Si109": [3.39, 3.83, 2.73], "Si110": [5.46, 10.49, 2.56], "Si111": [4.12, 6.33, 0.95], "La112": [7.45, 3.25, 11.13]}}, "gap_in_hse06_ev": 5.74, "gap_in_r2scan_ev": 4.62, "levels": [{"charges": "+1/0", "above_valence_edge_in_hse06_ev": 1.07, "below_conduction_edge_in_hse06_ev": 4.67, "above_valence_edge_in_r2scan_ev": 0.3, "notes_on_hse06": ["Here a carrier lies mainly on the film's atoms beyond the defect's first neighbours at charge +1, in a trap that the film has anyway or that the defect made."]}, {"charges": "0/−1", "above_valence_edge_in_hse06_ev": 5.96, "below_conduction_edge_in_hse06_ev": -0.22, "above_valence_edge_in_r2scan_ev": 5.03, "notes_on_hse06": ["Here it lies above the conduction edge, so charge −1 is at best metastable.", "Here a carrier lies mainly on the film's atoms beyond the defect's first neighbours at charge −1, in a trap that the film has anyway or that the defect made."]}], "states_in_hse06": [{"charge": "+1", "unpaired_electrons": 1, "carriers": "some trapped elsewhere in the film", "lowest_of_the_charges_tried_at_fermi_levels": "below 1.07 eV", "formation_energy_in_r2scan_ev": -1.28, "correction_included_in_hse06_ev": 0.54, "bonds_of_the_added_La": "O at 2.18, O at 2.31, O at 2.34, O at 2.48, O at 2.51, O at 2.85, O at 2.88 Å", "atoms_with_most_spin": [{"atom": "O36", "spin": 0.85, "from_the_added_atom_angstrom": 3.6, "bonds": "Al at 1.84, Al at 1.92 Å"}], "other_minima": [{"uncorrected_energy_over_this_in_hse06_ev": 0.05, "unpaired_electrons": 1}], "unpaired_electrons_tried_in_either_method": [1], "starts": {"HSE06": 3, "r²SCAN": 10}, "largest_force_ev_per_angstrom": 0.033, "relaxed_positions_of_atoms_that_moved_over_0.15_angstrom": {"Al27": [8.07, 5.15, 8.26], "O32": [3.33, 4.16, 4.25], "O36": [8.99, 2.07, 10.91], "O39": [4.22, 9.78, 3.43], "O43": [2.96, 7.56, 0.89], "O44": [4.48, 2.78, 2.36], "O51": [6.29, 0.62, 2.95], "O60": [1.85, 9.73, 1.76], "O69": [8.16, 5.06, 10.4], "O70": [8.67, 10.84, 1.37], "O74": [5.47, 6.87, 1.72], "O75": [6.19, 2.15, 10.47], "O80": [3.7, 5.1, 1.69], "La112": [6.14, 4.22, 11.14]}}, {"charge": "0", "unpaired_electrons": 0, "lowest_of_the_charges_tried_at_fermi_levels": "above 1.07 eV", "formation_energy_in_r2scan_ev": -0.98, "bonds_of_the_added_La": "O at 2.27, O at 2.27, O at 2.35, O at 2.46, O at 2.51, O at 2.94, O at 2.95 Å", "unpaired_electrons_tried_in_either_method": [0], "starts": {"HSE06": 1, "r²SCAN": 9}, "largest_force_ev_per_angstrom": 0.017, "relaxed_positions_of_atoms_that_moved_over_0.15_angstrom": {"Al3": [4.0, 4.79, 5.79], "Al12": [8.99, 2.21, 7.68], "Al15": [9.52, 1.43, 1.31], "Al23": [6.62, 4.56, 5.41], "Al27": [8.04, 5.16, 8.3], "O32": [3.33, 4.08, 4.38], "O33": [7.69, 5.01, 4.03], "O35": [7.9, 5.15, 6.46], "O39": [4.3, 10.02, 3.07], "O41": [7.05, 3.39, 2.05], "O44": [4.48, 2.73, 2.47], "O45": [6.97, 2.26, 7.39], "O51": [6.45, 0.7, 3.13], "O54": [4.29, 0.29, 9.65], "O55": [5.29, 3.87, 6.55], "O58": [0.13, 1.7, 0.96], "O60": [1.93, 9.67, 1.68], "O61": [5.26, 0.65, 0.88], "O69": [8.12, 5.09, 10.47], "O70": [9.07, 10.69, 1.36], "O73": [4.13, 3.06, 8.51], "O75": [6.04, 2.25, 9.66], "O79": [6.64, 9.57, 1.98], "O87": [5.3, 5.96, 5.24], "O90": [6.77, 10.77, 10.3], "Si102": [5.64, 0.83, 10.28], "Si107": [5.74, 3.19, 8.07], "Si110": [5.56, 10.71, 2.45], "Si111": [4.1, 6.47, 1.04], "La112": [6.2, 4.08, 11.13]}}, {"charge": "−1", "unpaired_electrons": 1, "carriers": "some trapped elsewhere in the film", "formation_energy_in_r2scan_ev": 4.06, "correction_included_in_hse06_ev": -0.15, "bonds_of_the_added_La": "O at 2.27, O at 2.28, O at 2.34, O at 2.46, O at 2.49, O at 2.81, O at 2.98 Å", "atoms_with_most_spin": [{"atom": "Al17", "spin": 0.22, "from_the_added_atom_angstrom": 6.4, "bonds": "O at 1.72, O at 1.75, O at 1.84, O at 1.91 Å"}, {"atom": "Al10", "spin": 0.16, "from_the_added_atom_angstrom": 7.9, "bonds": "O at 1.73, O at 1.82, O at 1.84, O at 1.87 Å"}, {"atom": "Al25", "spin": 0.15, "from_the_added_atom_angstrom": 7.7, "bonds": "O at 1.74, O at 1.77, O at 1.79, O at 1.84 Å"}], "unpaired_electrons_tried_in_either_method": [1], "starts": {"HSE06": 2, "r²SCAN": 10}, "largest_force_ev_per_angstrom": 0.037, "relaxed_positions_of_atoms_that_moved_over_0.15_angstrom": {"Al3": [4.03, 4.78, 5.76], "Al8": [3.45, 9.85, 9.29], "Al10": [2.54, 8.94, 6.05], "Al12": [9.0, 2.22, 7.69], "Al15": [9.51, 1.42, 1.31], "Al17": [2.52, 10.06, 3.18], "Al18": [0.8, 4.17, 3.71], "Al23": [6.65, 4.58, 5.38], "Al25": [0.27, 7.12, 4.32], "Al27": [8.05, 5.17, 8.27], "O32": [3.49, 4.01, 4.34], "O39": [4.23, 9.98, 3.14], "O41": [7.07, 3.41, 2.05], "O44": [4.52, 2.75, 2.35], "O45": [6.97, 2.24, 7.41], "O51": [6.38, 0.69, 3.07], "O54": [4.33, 0.28, 9.49], "O55": [5.32, 3.88, 6.55], "O58": [0.12, 1.68, 0.94], "O60": [1.95, 9.76, 1.55], "O61": [5.11, 0.54, 0.85], "O63": [2.84, 6.54, 8.94], "O69": [8.12, 5.11, 10.49], "O73": [4.14, 3.06, 8.51], "O75": [6.04, 2.25, 9.7], "O79": [6.58, 9.54, 2.0], "O87": [5.34, 5.96, 5.25], "O90": [6.77, 10.77, 10.31], "O94": [1.3, 5.76, 3.98], "Si102": [5.61, 0.81, 10.26], "Si107": [5.74, 3.19, 8.08], "Si110": [5.46, 10.67, 2.46], "Si111": [4.09, 6.48, 1.02], "La112": [6.2, 4.1, 11.14]}}], "notes_on_the_results": {"warnings": ["HSE06 often shares a hole between two O in silica, as at five of our six sites of Al there, where spin resonance finds it on one."]}}